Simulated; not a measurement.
{"formula": "Th3Tl5", "space_group": "Cmcm", "property": "Bader charges", "method": {"name": "r²SCAN, with Bader's analysis of the density", "program": "our DFT code", "known_error": "In our tests on over 100 crystals, our DFT code's and VASP's mean charges of an element differed by 0.01 e in the median, and by about 0.3 e at most, in perchlorates, where our DFT code's match a calculation with all the electrons."}, "notes": ["Sites are numbered by element in the order of the structure's list, and are given only where an element's atoms differ by 0.05 e or more.", "A Bader charge is not an oxidation state: in a salt it's usually smaller, and in an alloy it also counts how the atoms share the space.", "Our own script averages the atoms' charges, and gives any maximum of the density on a bond between two like atoms of a non-metal or metalloid to those atoms.", "Electrons between the atoms, as in an electride, count as an atom's unless the density has a maximum there.", "The values leave out spin–orbit coupling."], "values": {"mean_charges_e": {"Th": 1.5, "Tl": -0.9}, "charges_of_unlike_sites_e": {"Tl1": -0.72, "Tl2": -0.92, "Tl3": -0.97}, "mean_basin_volumes_Å3": {"Th": 26.8, "Tl": 29.5}}, "structure": {"cell": {"a": 10.375, "b": 8.388, "c": 10.474}, "sites": [["Th", "4c", 0, 0.1216, 0.25], ["Th", "8e", 0.2924, 0, 0], ["Tl", "4c", 0, 0.5089, 0.25], ["Tl", "8f", 0, 0.1976, 0.5448], ["Tl", "8g", 0.2148, 0.7844, 0.25]], "relaxed_in": "r²SCAN", "starting_structure": "a calculated one from the Materials Project"}, "ground_state": {"method": "r²SCAN", "program": "our DFT code", "energy_above_hull_meV_per_atom": 0, "magnetic_order": "none"}, "run_times": {"this_property": ["Our DFT code, r²SCAN single point with Bader charges (16 atoms, 192 k-points): 40 s on 16 vCPUs (AMD EPYC)."]}}